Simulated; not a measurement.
{"formula": "BaAu5", "space_group": "P6/mmm", "property": "surface energy and work function", "of": {"face": "(1 1 -2 1)", "termination": "half a plane of Au, with BaAu4 at 1.23 Å beneath it as cut"}, "method": {"name": "r²SCAN on a slab", "program": "dft", "known_error": "In our r²SCAN tests, work functions were 0.2 eV too low on average and up to 0.7 (37 faces of 16 crystals), and five elements' mean surface energies within 21% of measurement; compounds' are untested."}, "notes": ["The surface stress is rough: in our test on one face of a metal, it went from 0.8 to 1.9 N/m with the mesh and the thickness.", "The cut leaves half of one plane on each side, and a face that ends in a whole plane can have very different values.", "The cut breaks 22.0 Au–Au (2.82 to 3.37 Å) and 22.0 Ba–Au (3.37 to 3.69 Å) bonds per nm², for the two new faces together.", "The slab is bare and stoichiometric. A learned potential (PET-OMat) chose its cut and starting positions, from which r²SCAN relaxed it. A reconstruction may have been missed, and no other thickness was tried.", "The values leave out spin–orbit coupling."], "values": {"surface_energy_J_per_m2": 0.7, "work_function_eV": 3.75, "tensile_surface_stress_averaged_over_directions_N_per_m": 1.6, "outer_atoms_move_out_from_slab_middle_A": {"Au": -0.54}}, "structure": {"cell": {"a": 5.829, "c": 4.538}, "sites": [["Ba", "1a", 0, 0, 0], ["Au", "2c", "1/3", "2/3", 0], ["Au", "3g", 0.5, 0, 0.5]], "relaxed_in": "r²SCAN", "starting_structure": "a measured one from the Crystallography Open Database", "slab": {"atoms": 60, "thickness_A": 12.3, "surface_cell": {"a": 7.39, "b": 14.77, "gamma": 93.8}}}, "ground_state": {"method": "r²SCAN", "program": "dft", "energy_above_hull_meV_per_atom": 0, "magnetic_order": "none"}, "notes_on_the_results": {"notes": ["Another cut of this face gives 0.71 J/m², as the mean of its two sides."]}, "run_times": {"this_property": ["The learned potential PET-OMat, first guess at the structure, which DFT may not use (6 atoms): 8 s on 4 vCPUs (Intel Xeon).", "The learned potential PET-OMat, screening and relaxations of candidate slabs, 4 runs (at most 112 atoms): from 40 s (1 face) to 4.1 min (12 faces) on 16 vCPUs, summing to 6.5 min.", "r²SCAN relaxation in a fixed cell, 7 runs (cell with vacuum): from 42 s (24 atoms, 49 k-points, 4 steps) to 4.4 min (60 atoms, 15 k-points, 4 steps) on 16 vCPUs (Intel Xeon), summing to 16 min.", "r²SCAN single point, 11 runs: from 14 s (24 atoms, 100 k-points, cell with vacuum) to 5.5 min (48 atoms, 60 k-points, cell with vacuum) on 16 vCPUs, summing to 17 min.", "r²SCAN single point, 3 runs (6 atoms): from 28 s (1,500 k-points) to 1.7 min (1,728 k-points) on 4 vCPUs (Intel Xeon), summing to 3.7 min.", "Together these used 11 vCPU-hours.", "These runs were for 7 cuts of its faces together."]}}